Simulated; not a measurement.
{"defect": "a dangling bond on Si, backed by three O", "passivant": "O", "place": "3.2 Å into the amorphous SiO₂ from interface 2, strained Si₀.₅Ge₀.₅(001) under SiO₂", "stack": "SiO₂ on strained Si₀.₅Ge₀.₅(001)", "series": ["one dangling bond's passivants (at H113, a dangling bond on Si, backed by three O) in a stack of SiO₂ on strained Si₀.₅Ge₀.₅(001), by the passivant", "O on the dangling bonds in a stack of SiO₂ on strained Si₀.₅Ge₀.₅(001)", "O, at the dangling bond that H113 leaves in a stack of SiO₂ on Si(001) (model 3), and in stacks of the same bonding, by the channel's share of Ge"], "model": "The clean cell has 208 atoms and is 10.9 × 10.9 Å in the plane. It repeats 18 Å of Si₀.₅Ge₀.₅ and 12 Å of amorphous SiO₂, with no vacuum. In the plane the Si₀.₅Ge₀.₅ has r²SCAN's lattice constant of Si (a = 5.444 Å). The alloy is ordered, but its atoms that bond to the film's anions are all Si, and so are those that bear H. Its band edges are those of a 16-atom cell, which in r²SCAN lay within 0.06 eV (about 10% of the gap) of the mean of six random 64-atom ones. The film is one small, fully bonded network of about 2.2 g/cm³, which stands in for the glass. The channel's atoms with one, two and three bonds to O number 2, 5 and 2 at interface 1, and 2, 5 and 0 at interface 2. The cell has the bonds of a model of SiO₂ on Si(001). That is one of 48 networks that were annealed by switching bonds under a model of springs, with six H atoms on chosen sorts of site. The learned potential PET-MAD relaxed the lowest, and r²SCAN chose among eight for a low energy, a clean gap, a small field in the channel and a usual density. The cell was aged until 47 anneals and pushes with PET-MAD proposed nothing that r²SCAN put 0.01 eV lower. r²SCAN then relaxed its atoms and its period. A real interface has many local structures, and this is only one. The disorder of so small a cell leaves a built-in field of about 0.5 V/nm in the film, in HSE06, which shifts its levels with depth.", "method": "Plane-wave PAW DFT in our DFT code, with waves that fade out about a cutoff of 510 eV and end at 561, the one k-point (¼, ¼, ¼) and 0.01 eV of Gaussian smearing. The meta-GGA r²SCAN and the screened hybrid HSE06 each relaxed all the atoms, at a fixed lattice. The learned potential PET-MAD, which knows no charge, relaxed 22 starts of the bare defect and 38 with the passivant, and proposed their forms. Rough neutral single points, and then the relaxed states' orbitals, suggested which charges could be stable with the Fermi level between about -1.6 and 2.5 eV on HSE06's scale below. No charge past ±4 was tried, nor past ±2 in a cell that differs from the clean one only by an O atom or an added H. r²SCAN relaxed the likeliest forms, and any that were built by rule, with the charge +1, 0 or −1 when bare and +1, 0 or −1 with the passivant. In each charge that the passivated one held, it also relaxed any new form among the lowest two that another learned potential found from those forms and 32 or more distortions. For the passivated defect that search had two rounds, whose starts and forms are counted together, repeats included. The second had more and other distortions, and handed up to twice as many forms to r²SCAN. HSE06 relaxed the lowest of them, and further starts. Each charge's lowest state was then solved again with a free spin and a search for lower electronic states. A charge counts only if it stays at the defect, and its periodic images are removed by this study's own solution of Komsa and Pasquarello's model for layered dielectrics. The single points are only of the charges that HSE06 holds. So small a cell can't show a shallow level. A layer's band edges are calculated apart, in the same functional on a k-mesh, and lined up by the potential at its inner atoms. They are the bulk material's, and lack a thin layer's confinement, though a monolayer's are those of the lone sheet. A crystal's have r²SCAN's shift from spin–orbit coupling, which nothing else has, and a glass's lie in the tails of its bands. No energy has vibrations or temperature.", "known_errors": "Against 10 measured activation energies of H₂'s reaction with dangling bonds and of the H's loss, with zero-point terms, HSE06 was 0.35 eV off on average (16% of their size). That missed our marks, but beat predicting no change between like cases. The others' mean misses were: HISS 0.36 eV (17%), r²SCAN 0.39 eV (18%). At the Si and Ge of a channel, its barriers counted from H₂ in the gas were on average 0.33 eV too low (21%), and its energies to free an H atom 0.48 eV too high (18%). Some of the measured barriers count from H₂ dissolved in the oxide, which could move that first error by 0.1 eV (6%) either way. Those are all in Si, SiGe, SiC or SiO₂, and no other material's, passivant's or step's energy was checked. r²SCAN's anharmonic X–H stretches were on average 2.6% from 12 measured ones, some of them on free surfaces. That failed our check, as it did no better between like cases than predicting no change. Against 10 measured levels of dangling bonds at Si and SiC under SiO₂, HSE06 was 0.58 eV off on average (28% of the gap). That failed our check, as it did no better between like cases than predicting no change. On Si its +1/0 levels were on average 0.31 eV too low (28%), and its 0/−1 levels 0.13 eV too high (12%). On SiC those of a C adatom over a second-layer C, which may not be the measured centre, were 2.01 eV too high (62%). Against 46 measured levels of main-group defects in bulk crystals, placed in the middle of such stacks' channels, HSE06 gave a value for 43, and was 0.13 eV off on average (7% of the gap). That missed our marks, but beat predicting no change between like cases. Against 24 measured levels of transition metals placed likewise, HSE06 was 0.18 eV off on average (13% of the gap). That passed our check. Against 9 measured levels in insulators, which are less surely assigned, HSE06 gave a value for 7, and was 0.54 eV off on average (8% of the insulator's calculated gap), mostly too low. That missed our marks, but beat predicting no change between like cases. Against 36 measured valence offsets at insulators, HSE06 was 0.73 eV off on average (36% of their size), mostly too low. That missed our marks, but beat predicting no change between like cases. HSE06's isotropic hyperfine couplings were a median of 22% from 9 measured ones. That missed our marks, but beat predicting no change between like cases. This stack's HSE06 barrier for electrons from Si₀.₅Ge₀.₅ into amorphous SiO₂, as a mean over its interfaces, is 0.70 eV (23%) under one laboratory's measurement. A 4×4 k-mesh moved r²SCAN's formation energies of seven defects by up to 0.03 eV (about 1%) in a stack on Si that is 12 Å wide, and a Si vacancy's by 0.18 eV (about 5%) in one of 11 Å. The search for forms had one round unless the method says two, and it can miss a lower one, above all in a glass. After one round, a harder search put some charge over 0.1 eV lower in r²SCAN in 18 of 70 random defects, by 0.55 eV on average (19% of those formation energies) and up to 1.3. After two, a third round did so in 8 of 50 others, by 0.47 eV on average (23% of those formation energies) and up to 1.0. A state with fewer than two unpaired electrons had our DFT code's light search for lower electronic states, and its standard one lowered none of 180 such states. In 139 defects, VASP's r²SCAN levels on the same structures differed by 0.02 eV on average (0.8% of the first layer's HSE06 gap). In 73 cases drawn at random, a wider search from another seed found a passivated form over 0.1 eV lower in r²SCAN for 21, by up to 3.44 eV (74% of its binding energy). In 69 cases, VASP's r²SCAN binding energy on the same structures differed by 0.03 eV on average (0.5%).", "notes": ["The stack was built round an H atom at this site, so a larger passivant may have less room than one that was there as the insulator grew.", "In each charge the search preferred forms in which the passivant stays as a cap on that atom. One with other bonds can be lower.", "In HSE06 the passivant isn't only a cap, as it also bonds to other atoms: in charge −1, Si121. Such a charge's energies aren't those of one bond.", "Bare: The defect may have further levels in its own layer's wider gap, since a charge whose orbital lies in the bands of Si₀.₅Ge₀.₅ can't be kept on it here.", "Bare: At a level outside the gap of Si₀.₅Ge₀.₅, one of the two charges would in time give its carrier to those bands. It stays at the defect here, since this thin cell's gap is wider or its own atoms hold it.", "With the passivant: Other charges were tried only in r²SCAN, which gave none that HSE06 took up. This cell can't show a shallow level.", "With the passivant: The defect may have further levels in its own layer's wider gap, since a charge whose orbital lies in the bands of Si₀.₅Ge₀.₅ can't be kept on it here."], "conventions": "Edges, levels and orbitals count from each functional's own valence edge of Si₀.₅Ge₀.₅, where that layer comes nearest to the bare defect. A built-in field makes that edge vary with depth, which moves any energy that changes the charge. A binding energy is what it takes to remove the passivant, and a reaction energy is negative where passivation gives energy off. An energy at an edge or at mid-gap has the Fermi level there in Si₀.₅Ge₀.₅, and each defect in its lowest held charge. Atoms keep their numbers in the clean stack, added ones follow those, and z runs across the layers. Each near atom is at its periodic image nearest the defect, so a bond may cross the cell's edge. An IAO charge is an atom's charge in our DFT code's intrinsic atomic orbitals.", "band_edges_eV": {"HSE06": {"Si₀.₅Ge₀.₅": {"valence": 0.0, "conduction": 0.74}, "amorphous SiO₂": {"valence": -4.48, "conduction": 2.99}}, "HISS": {"Si₀.₅Ge₀.₅": {"valence": 0.0, "conduction": 0.98}, "amorphous SiO₂": {"valence": -5.02, "conduction": 3.53}}, "TASK": {"Si₀.₅Ge₀.₅": {"valence": 0.0, "conduction": 0.72}, "amorphous SiO₂": {"valence": -4.24, "conduction": 4.25}}, "r²SCAN": {"Si₀.₅Ge₀.₅": {"valence": 0.0, "conduction": 0.42}, "amorphous SiO₂": {"valence": -3.85, "conduction": 2.51}}, "G₀W₀ from HSE06, in the bulk crystal, on HSE06's scale, with no like correction to the defect's levels": {"known_error": "G₀W₀'s edges aren't shown to be better than the hybrids'. It has no vertex terms or vibrations, its gap of Si is 1.41 eV, or 26% over the 1.12 measured at room temperature, and a start from r²SCAN made seven crystals' gaps 6 to 15% narrower.", "Si₀.₅Ge₀.₅": {"valence": -0.55, "conduction": 0.43}}}, "binding_energy_eV": {"against a free O atom": {"with both in charge −1": {"HSE06": 7.99, "HISS": 8.27, "r²SCAN": 8.26}, "at the valence edge": {"HSE06": 7.03, "HISS": 6.92, "r²SCAN": 7.51}, "at mid-gap": {"HSE06": 7.4, "HISS": 7.41, "r²SCAN": 7.72}, "at the conduction edge": {"HSE06": 7.77, "HISS": 7.9, "r²SCAN": 7.93}}}, "reaction_energy_at_mid-gap_eV": {"exchanging atoms with O₂ molecules": {"HSE06": -4.68, "HISS": -4.88, "r²SCAN": -4.89}, "from H₂O, giving off H₂": {"HSE06": -2.07, "HISS": -2.12, "r²SCAN": -2.41}}, "effect on the gap of Si₀.₅Ge₀.₅": {"bare, it is neutral across the gap; with the passivant, it has the charge −1 across the gap, as a fixed charge or an ionised acceptor": ["HSE06", "HISS", "r²SCAN"]}, "lowest_held_charges_as_the_Fermi_level_rises_through_that_gap": {"bare": {"HSE06": ["0"], "HISS": ["0"], "TASK": ["0"], "r²SCAN": ["0"]}, "passivated": {"HSE06": ["−1"], "HISS": ["−1"], "r²SCAN": ["−1"]}}, "charge_transition_levels_eV": {"bare": {"+1/0": {"HSE06": -0.44, "HISS": -0.28, "TASK": -0.66, "r²SCAN": -0.76}, "0/−1": {"HSE06": 0.96, "HISS": 1.35, "TASK": 1.12, "r²SCAN": 0.74}}, "passivated": "No deep level was found."}, "agreement_of_the_functionals": {"spread_of_the_binding_energy_at_mid-gap": "0.32 eV, or 4% of HSE06's binding energy", "all_give_the_reaction_with_the_elements_one_sign": true, "all_give_one_effect_on_the_gap": true}, "bare_at_mid-gap_in_HSE06": [{"charge": "0", "net_spin_moment_mu_B": 1, "atoms": [{"atom": "Si112", "bonds_angstrom": {"O195": 1.63, "O199": 1.636, "O151": 1.637}, "bond_angles_degrees": [106.3, 109.7, 111.7], "iao_charge": 1.4, "iao_charge_in_the_clean_stack": 1.59}], "largest_move_of_a_host_atom_angstrom": {"within 5 Å": 1.03, "beyond": 0.07}, "hirshfeld_spins": {"Si112": 0.63}, "hyperfine_couplings_MHz": [{"atom": "Si112", "isotope": "Si-29", "isotropic": -1135.4, "principal_values": [-1249.5, -1078.5, -1078.2]}, {"atom": "O151", "isotope": "O-17", "isotropic": -72.7, "principal_values": [-92.8, -63.1, -62.2]}, {"atom": "O199", "isotope": "O-17", "isotropic": -67.7, "principal_values": [-91.0, -56.7, -55.4]}, {"atom": "O195", "isotope": "O-17", "isotropic": -53.9, "principal_values": [-80.0, -41.4, -40.3]}], "localised_orbitals": [{"eV": -1.24, "spin": "up", "filling": 1.0, "share_on_the_near_atoms": 0.64, "largest_shares": {"Si112": 0.37, "O195": 0.07, "O199": 0.06}}], "included_correction_for_periodic_images_eV": 0.0}], "passivated_in_HSE06": [{"charge": "−1", "net_spin_moment_mu_B": 0, "atoms": [{"atom": "O209", "bonds_angstrom": {"Si121": 1.598, "Si112": 1.633}, "bond_angles_degrees": [139.7], "iao_charge": -0.93}, {"atom": "Si112", "bonds_angstrom": {"O195": 1.573, "O209": 1.633, "O151": 1.634, "O199": 1.635}, "bond_angles_degrees": [105.6, 107.1, 108.3, 108.7, 112.2, 114.5], "iao_charge": 1.83, "iao_charge_in_the_clean_stack": 1.59}, {"atom": "Si121", "bonds_angstrom": {"O176": 1.598, "O209": 1.598, "O145": 1.615, "O147": 1.619}, "bond_angles_degrees": [106.9, 106.9, 106.9, 110.7, 111.6, 113.8], "iao_charge": 1.86, "iao_charge_in_the_clean_stack": 1.86}, {"atom": "O195", "bonds_angstrom": {"Si112": 1.573, "Si139": 1.732}, "bond_angles_degrees": [151.2], "iao_charge": -0.94, "iao_charge_in_the_clean_stack": -0.93}], "new_bonds_angstrom": {"Si112–O209": 1.63, "Si121–O209": 1.6, "Si139–O195": 1.73}, "broken_bonds_angstrom": {"Si121–O195": 3.39}, "largest_move_of_a_host_atom_angstrom": {"within 5 Å": 2.53, "beyond": 0.33}, "included_correction_for_periodic_images_eV": 0.08, "near_atoms_angstrom": {"O209": [-0.09, 0.11, -0.8], "Si112": [0.09, -0.11, 0.8], "O195": [-0.68, -1.41, 1.23], "O151": [1.7, -0.23, 1.06], "O199": [-0.44, 1.26, 1.53], "Si121": [-0.87, -0.54, -2.04], "O176": [-2.39, -0.88, -1.66], "Si130": [2.97, -0.95, 0.4], "O147": [-0.21, -1.9, -2.6], "O164": [2.48, -2.08, -0.66], "O145": [-0.82, 0.54, -3.24], "Si129": [-1.39, 2.09, 2.53], "Si139": [-0.93, -2.74, 2.31], "O143": [3.86, 0.21, -0.32], "O160": [0.03, -1.97, 3.44], "O207": [-0.03, -3.82, 1.45], "O146": [-2.55, -2.68, 1.89], "O185": [-2.52, 1.11, 3.17], "O205": [1.97, -0.29, 4.23]}}], "higher_forms_with_the_passivant": {"charge −1": {"r²SCAN": [{"eV_higher": 1.28, "net_spin_moment_mu_B": 0, "new_bonds_angstrom": {"Si112–O209": 1.63, "Si121–O209": 1.72}}, {"eV_higher": 1.38, "net_spin_moment_mu_B": 0, "new_bonds_angstrom": {"Si112–O209": 1.53}}, {"eV_higher": 1.87, "net_spin_moment_mu_B": 0, "new_bonds_angstrom": {"Si112–O209": 1.6, "Si130–O209": 1.82}}]}}, "charges_tried_and_not_held_with_the_passivant": {"r²SCAN": {"+1": "a hole lay in the stack's own filled states, wholly or in part", "0": "a hole lay in the stack's own filled states, wholly or in part"}}, "run_times": ["r²SCAN relaxation in our DFT code, 9 runs (207 to 208 atoms): 57 to 346 s each on 16 vCPUs (AMD EPYC, Intel Xeon).", "search of the defect's forms with the learned potential PET-MAD, 3 runs (207 to 208 atoms): 158 to 403 s each on 16 vCPUs (AMD EPYC).", "r²SCAN single point with a search for lower states in our DFT code, 4 runs (207 to 208 atoms): 107 to 174 s each on 16 vCPUs (AMD EPYC, Intel Xeon).", "r²SCAN rough single points on the proposed forms in our DFT code, 4 runs (207 to 208 atoms): 37 to 155 s each on 16 vCPUs (AMD EPYC, AMD EPYC 9755, Intel Xeon Platinum 8175M).", "HSE06 relaxation in our DFT code (208 atoms): 292 s on 16 vCPUs (AMD EPYC).", "HSE06 single point with a search for lower states in our DFT code, 4 runs (207 to 208 atoms): 31 to 37 s each on one H200.", "HSE06 relaxation in our DFT code, 3 runs (207 atoms): 14 to 21 s each on one H200.", "HISS single point with a search for lower states in our DFT code, 3 runs (207 atoms): 53 to 61 s each on one H200.", "HISS single point with a search for lower states in our DFT code, 2 runs (208 atoms): 49 to 64 s each on one H100.", "TASK single point with a search for lower states in our DFT code, 4 runs (207 to 208 atoms): 99 to 246 s each on 16 vCPUs (AMD EPYC, Intel Xeon).", "r²SCAN relaxation in our DFT code, 10 runs (208 atoms): 11 to 24 s each on one H100.", "relaxations with a learned potential, and not DFT, 2 runs (208 atoms): 8 to 14 s each on one shared H100.", "r²SCAN single point with a search for lower states in our DFT code, 2 runs (208 atoms): 11 s each on one H100.", "HSE06 relaxation in our DFT code (208 atoms): 18 s on one H100.", "HSE06 single point with a search for lower states in our DFT code (208 atoms): 34 s on one H100."]}